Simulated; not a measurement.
{"formula": "HfTi2PtN", "space_group": "P4/mmm", "property": "plasma frequency and Fermi velocity", "method": {"name": "r²SCAN", "program": "The DFT code and BoltzTraP2 26.3.1", "known_error": "In our tests on 28 metals, its plasma frequencies missed the measured ones by 13% in the median and were mostly too high, most of all in the magnets Fe and FeSn, at 1.7 and 2.6 times the measured."}, "notes": ["BoltzTraP2 interpolated the bands from 270 irreducible k-points. The sums over the Fermi surface are at 300 K, without spin–orbit coupling. The plasma frequency is Drude's, unscreened. All electrons are taken to have one mean free path λ, which isn't calculated. Correlations that make electrons heavier are left out."], "values": {"plasma_frequency_eV": 3.41, "rms_fermi_velocity_1e5_m_per_s": 3.67, "resistivity_times_mean_free_path_1e-16_ohm_m2": 17.8, "lowest_plasma_frequency_eV": 3.27, "highest_plasma_frequency_eV": 3.48, "resistivity_times_mean_free_path_along_best_axis_1e-16_ohm_m2": 16.8, "resistivity_times_mean_free_path_along_worst_axis_1e-16_ohm_m2": 20.4}, "structure": {"cell": {"a": 4.094, "c": 4.354}, "sites": [["Hf", "1a", 0, 0, 0], ["Ti", "2e", 0, 0.5, 0.5], ["Pt", "1c", 0.5, 0.5, 0], ["N", "1b", 0, 0, 0.5]], "relaxed_in": "r²SCAN", "starting_structure": "a calculated one from the Alexandria database"}, "ground_state": {"method": "r²SCAN", "program": "dft", "energy_above_hull_meV_per_atom": 55, "magnetic_order": "none"}, "notes_on_the_results": {"notes": ["The plasma frequency is 3.48 eV in the ab plane and 3.27 along c, with a root mean square of 3.41. On their own k-mesh, these sums have 0.48 states per eV and atom at the Fermi level.", "The resistivity times λ is 16.8 × 10⁻¹⁶ Ω m² in the ab plane and 20.4 along c, with a harmonic mean of 17.8."]}, "run_times": {"this_property": ["r²SCAN single point with band energies, 3 runs (5 atoms, 588 k-points): from 9 s (bands at 105 k-points) to 14 s (bands at 320 k-points) on 4 vCPUs, summing to 33 s.", "BoltzTraP2, band interpolation and Boltzmann transport, 2 runs (5 atoms, 5 bands): 5 s (105 irreducible k-points) and 6 s (270 irreducible k-points) on 4 vCPUs (Intel Xeon).", "Together these used 2.9 vCPU-minutes."]}}